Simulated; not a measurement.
{"formula": "AgCd2AlTe4", "space_group": "I-42m", "property": "point defect", "of": {"defect": "Te vacancy"}, "method": {"name": "DD-RSH-CAM supercell at one k-point, with the atoms held where r²SCAN+rVV10 left them after a search in PBEsol, and corrected for its size", "program": "VASP 6.6.1, with our DFT code for the band gap and the permittivities, and pydefect 0.10.1 for the correction", "known_error": "Seven anion vacancies' levels were 0.2 eV from measured ones on average."}, "notes": ["Charges from +2 to −4 were calculated, in a supercell of 48 atoms whose images lie 11.9 Å apart. There, at one mean-value k-point, away from Γ, VASP relaxed 25 defect structures with PBEsol, and then, with r²SCAN+rVV10, the best at each charge that the defect held. A relaxation stops, often at its first step in the second functional, once it is predicted to gain under 4 meV more in the first or 8 meV in the second, and that gain is counted. One that runs out of steps may have up to 50 meV left. The size correction (after Kumagai and Oba) uses a static permittivity of 9.9 to 10.2 by axis.", "VASP then ran DD-RSH-CAM on six of the defect's structures and on the perfect cell, with the atoms held. Those are the states that were stable in r²SCAN or might become so, and the hybrid hasn't tested any other charge. The valence-band top is the perfect cell's highest level, moved by r²SCAN's step from its k-point to the true top, and the gap of 2.2 eV is DD-RSH-CAM's by our DFT code. These values leave out spin–orbit coupling, which narrows the ground state's gap by 0.20 eV. DD-RSH-CAM's share of exact exchange falls from 100% at short range to 13% at long range, which is the inverse of the crystal's electronic permittivity, and is half way between at 0.4 Å.", "Only the nearest neighbours are listed, so longer bonds may be left out.", "The remaining notes are on the crystal's structure and ground state.", "r²SCAN+rVV10 puts Cu's and Ag's filled d levels too high, so such a compound's gap is typically 0.6 to 1.1 eV too narrow, and can close.", "With spin–orbit coupling a gap in r²SCAN+rVV10 is usually too narrow, so it needn't be nearer the real one than the gap without."], "values": {"host_band_gap_eV": 2.23, "stable_charges": [2, 0, -2], "further_charges_may_be_stable": true, "transition_levels": [{"charges": "+2/0", "above_valence_band_eV": 0.83, "below_conduction_band_eV": 1.4}, {"charges": "0/-2", "above_valence_band_eV": 1.79, "below_conduction_band_eV": 0.44}]}, "structure": {"cell": {"a": 6.43, "c": 12.526}, "sites": [["Ag", "2a", 0, 0, 0], ["Cd", "4d", 0, 0.5, 0.25], ["Al", "2b", 0, 0, 0.5], ["Te", "8i", 0.2391, 0.2391, 0.3825]], "relaxed_in": "r²SCAN+rVV10", "starting_structure": "a calculated one, made by putting other elements into a structure from the Materials Project or the Crystallography Open Database and relaxing it with the learned potential PET-OMat"}, "ground_state": {"method": "r²SCAN+rVV10", "program": "our DFT code", "energy_above_hull_meV_per_atom": 1, "magnetic_order": "none"}, "notes_on_the_results": {"notes": ["As the Fermi level rises through the gap, the defect's charge goes from +2 to 0, then −2. (+2/0) lies 0.83 eV above the valence-band top and 1.40 eV below the conduction-band bottom. It takes more than one electron at once (negative U), and there the charge +1 lies 0.41 eV higher. (0/−2) lies 1.79 eV above the valence-band top and 0.44 eV below the conduction-band bottom. It takes more than one electron at once, but there the charge −1 lies 0.07 eV higher, so near that a negative U isn't shown.", "Counting from the valence-band top, the study from r²SCAN+rVV10's energies, in HSE06's gap of 1.8 eV, has (+2/0) at 0.53 eV; (0/−2) at 1.38 eV. That puts (+2/0) 1.29 eV and (0/−2) 0.44 eV below HSE06's conduction-band bottom.", "At a charge of +2, its nearest Al (at first 2.63 Å away) moves about 0.7 Å outwards, its nearest Ag (at first 2.79 Å away) moves about 0.65 Å outwards, and its 2 nearest Cd (at first 2.82 Å away) move about 0.7 Å outwards. At a charge of 0, one Cd atom nearby moves 1.3 Å towards the site, and then has 1 Al at 2.75 Å and 2 Te at 2.97 to 3.03 Å, while one other Cd atom moves 0.7 Å away from the site. At a charge of −2, one Cd atom nearby moves 2.1 Å towards the site, and then has 1 Al at 2.65 Å, 1 Ag at 2.84 Å and 1 Cd at 2.89 Å, while one other Cd atom moves 1.6 Å."]}, "run_times": {"this_property": ["Our DFT code, r²SCAN DFPT permittivity and Born charges with their ground state (8 atoms, 5×5×5 k-mesh, further k-points of its own for the field's response): 2.3 min on 4 vCPUs (Intel Xeon 6975P-C).", "Our DFT code, RPA@r²SCAN dielectric matrix at one q-point with its ground state (8 atoms, 4 k-points, 1,080 empty bands, 150 eV screening cutoff): 22 s on 16 vCPUs (AMD EPYC).", "Our DFT code, DD-RSH-CAM single point (8 atoms, 75 k-points): 68 s on 16 vCPUs (Intel Xeon).", "Our DFT code, DD-RSH-CAM's screened stand-in single point with band energies (8 atoms, 75 k-points, bands at 1 k-point): 83 s on 16 vCPUs (AMD EPYC).", "Our DFT code, r²SCAN single point, 2 runs (8 atoms): 5 s (32 k-points) and 8 s (147 k-points) on 4 vCPUs.", "Our DFT code, r²SCAN single point with band energies, 3 runs (8 atoms): from 6 s (32 k-points, bands at 3 k-points) to 9 s (75 k-points, bands at 4 k-points) on 4 vCPUs, summing to 24 s.", "Our DFT code, HSE06 single point with band energies (8 atoms, 75 k-points, bands at 1 k-point): 62 s on 16 vCPUs (AMD EPYC).", "Our DFT code, r²SCAN DFPT Γ-point phonons, permittivity and Born charges with their ground state (8 atoms, 5×5×5 k-mesh, further k-points of its own for the field's response): 63 s on 16 vCPUs (AMD EPYC).", "pydefect, finite-size charge corrections, 35 runs: 2 to 3 s each on 4 vCPUs, summing to 73 s.", "Its runs, timed or not, include those on the perfect crystal, and the semilocal search for the defect's structures."]}}